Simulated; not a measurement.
{"formula": "Sr2SmSbO6", "space_group": "P2_1/c", "property": "point defect", "of": {"defect": "Sb vacancy"}, "method": {"name": "r²SCAN supercell at one k-point, searched from several starting structures in PBEsol, corrected for its size, and set against HSE06's band edges", "program": "VASP 6.6.1, with our DFT code for the band edges and the permittivity, and pydefect 0.10.1 for the correction"}, "notes": ["Charges from +3 to −5 were calculated, in a supercell of 80 atoms whose images lie 11.7 Å apart. There, at one mean-value k-point, away from Γ, VASP relaxed 82 defect structures with PBEsol, and then, with r²SCAN, the best at each charge that the defect held. A relaxation stops, often at its first step in the second functional, once it is predicted to gain under 4 meV more in the first or 8 meV in the second, and that gain is counted. One that runs out of steps may have up to 50 meV left. The size correction (after Kumagai and Oba) uses a static permittivity of 15.8 to 18.6 by axis.", "Only the nearest neighbours are listed, so longer bonds may be left out.", "The remaining notes are on the crystal's structure and ground state.", "Sm is calculated as trivalent, with its 4f electrons held in the core, so their moment and levels are left out. Its PAW file is pslibrary's, regenerated with an added f projector that was set by agreement with VASP.", "Sm's empty 4f level may really lie below the conduction band, and narrow the gap.", "The gap in r²SCAN is usually too narrow, unless a real 4f level lies inside it.", "The ground state's values with spin–orbit coupling are our DFT code's without it, plus the changes that VASP finds in r²SCAN, since our DFT code can't add it with our PAW files that hold 4f electrons in the core."], "caution": "Some of these results are doubtful; see the notes after them.", "structure": {"cell": {"a": 5.859, "b": 5.948, "c": 10.159, "beta": 124.89}, "sites": [["Sr", "4e", 0.2602, 0.0388, 0.7503], ["Sm", "2a", 0, 0, 0], ["Sb", "2d", 0.5, 0, 0.5], ["O", "4e", 0.1845, 0.0268, 0.2691], ["O", "4e", 0.2714, 0.6933, 0.0429], ["O", "4e", 0.3582, 0.2276, 0.0473]], "relaxed_in": "r²SCAN", "starting_structure": "a calculated one from the Materials Project"}, "values": {"stable_charges": null, "transition_levels": null, "formation_energy_with_fermi_level_at_valence_band_top_eV": null, "formation_energy_with_fermi_level_in_mid_gap_eV": null}, "ground_state": {"method": "r²SCAN", "program": "our DFT code", "energy_above_hull_meV_per_atom": 0, "magnetic_order_without_4f_moments": "none"}, "notes_on_the_results": {"notes": ["The band edges are HSE06's, by our DFT code, 5.6 eV apart. Aligned by the mean electrostatic potential, HSE06's valence-band top lies 0.80 eV below r²SCAN's, and its conduction-band bottom 0.21 eV above r²SCAN's, whose gap is 4.61 eV with the supercell's settings. These values leave out spin–orbit coupling, which hardly changes the ground state's gap. The 4f electrons of Sm are held in the core, so any band edge, level or trapping that they would bring is left out. Unless it is said below, a deep level stays put while those edges move, so its depth changes by that edge's shift.", "The defect's levels aren't settled, since at a charge of 0 the whole cell rearranged. Started from the same rearrangement, the perfect supercell gains nothing that matters in PBEsol, so the rearrangement is the defect's own, and reaches too far for this cell.", "The study goes on without counting those runs of the defect, so none of the numbers below is settled. As the Fermi level rises through the gap, the defect's charge goes from +3 to +2, then +1, then −1, then −3, then −4, then −5. (+3/+2) lies 0.89 eV above the valence-band top and 4.74 eV below the conduction-band bottom. (+2/+1) lies 1.69 eV above the valence-band top and 3.94 eV below the conduction-band bottom. (+1/−1) lies 1.96 eV above the valence-band top and 3.67 eV below the conduction-band bottom. It takes more than one electron at once (negative U), and there the charge 0 lies 0.20 eV higher. (−1/−3) lies 2.38 eV above the valence-band top and 3.25 eV below the conduction-band bottom. It takes more than one electron at once (negative U), and there the charge −2 lies 0.23 eV higher. (−3/−4) lies 2.56 eV above the valence-band top and 3.07 eV below the conduction-band bottom. (−4/−5) lies 2.63 eV above the valence-band top and 3.00 eV below the conduction-band bottom: its hole traps itself on a single O (one with 1 Sm and 4 Sr neighbours). That comes from the closed shell's own orbital, counted from the band edge, which avoids the self-interaction that spreads such a carrier. This level moves with that edge, so HSE06's shift is no part of its depth.", "At a charge of −5, its 6 nearest O (at first 2.00 Å away) move about 0.3 Å outwards. At a charge of −3, one Sr atom nearby moves 1.1 Å towards the site, and then has 4 O at 2.38 to 2.64 Å, while 2 other Sr atoms move 0.6 to 0.8 Å towards the site, and two O have formed a bond of 1.49 Å. At a charge of −1, one O atom nearby moves 1.7 Å, and then has 2 O at 1.46 Å. At a charge of +1, one O atom nearby moves 1.7 Å, and then has 2 O at 1.47 Å, while 2 other O atoms move 1.0 Å, and 5 atoms have between them formed 3 O–O bonds of 1.47 Å. At a charge of +2, with one unpaired electron and 80% of the atoms' spin on three O, one O atom nearby moves 1.5 Å, and then has 2 O at 1.44 Å, while one other O atom moves 1.2 Å, and 5 atoms have between them formed 3 O–O bonds of 1.41 to 1.45 Å. At a charge of −4 the defect has the trapped hole. 71% of its orbital is on one O, with 10% on one Sm nearby. The O's bond to Sm, of 2.12 Å, lengthens by 0.10 Å, and its 4 bonds to Sr, of 2.40 to 2.75 Å, lengthen by between 0.09 and 0.15 Å.", "Formation energy, not settled: 5.70 eV with the Fermi level in mid-gap (3.34 eV at the valence-band top and −8.37 eV at the conduction-band bottom), under the conditions of growth that favour the defect most, with a chemical potential, counted from the element at 0 K, of −4.90 eV for Sb, in equilibrium with O₂ gas at 1000 K and 1 bar, solid Sm₂O₃ from the Materials Project and solid SrO from the Materials Project. Under the conditions that favour it least, it costs 4.90 eV more. Where the energy is below zero, the defect would form until it had moved the Fermi level.", "At a charge of −4 the defect can capture an electron from the conduction-band bottom, which frees 3.00 eV. Its luminescence isn't settled, since its levels aren't, so these numbers are only for information. The atoms then move, by 3.3 amu^½ Å in mass-weighted distance, and give 1.03 eV to phonons, so the emission peaks at 1.97 eV. Of that relaxation, 0.40 eV is the correction for the cell's size, mostly for the ions' polarisation beyond it. The motion and its forces are only those within the cell. By the forces that set off that motion, the phonons' mean energy is 51 meV, and so the Huang–Rhys factor is 20. That makes the band 0.54 eV wide at half its height in the cold, and 0.62 eV at 300 K. The two states' parabolas cross 0.94 eV up, which is the classical barrier to capture without light. Any error in HSE06's gap passes into these energies.", "At a charge of 0 and −1 at least one starting structure didn't settle, or rearranged the whole cell, and is left out. At a charge of −3 or above, the vacancy's holes can bond the anions around it in many ways. So further starting structures brought those anions together, or moved one towards the empty site. The most promising new structures, if any, were also relaxed in r²SCAN, and count where it finds them clearly lower. A still lower one isn't ruled out. At a charge of −5 the correction for the cell's size is 4.0 eV. It takes the charge as a point, and hasn't been tested here at so high a charge, so what rests on that state is less sure than usual.", "These further numbers aren't settled. Another state at a charge of 0 isn't counted, since the whole cell rearranged. If it is counted, then by r²SCAN's own states, at +3, +2, +1, 0, −1, −2, −3, −4 and −5, without the trapped one, (+2/0) lies 1.61 eV above the valence-band top, and (0/−3) lies 2.38 eV above the valence-band top.", "The remaining notes are on the crystal's structure and ground state.", "Learned potentials relaxed some other structures of this formula and put them higher, and DFT didn't calculate them, so one may still be lower."], "on_the_method": {"known_error": "This sort of defect wasn't checked systematically, but donors' levels deeper than 0.1 eV were 0.4 eV from measured ones on average, and anion vacancies' 0.6 eV; formation energies were 0.5 eV off for Schottky and Frenkel pairs, nearly all in halides, and a like calculation of neutral oxygen vacancies was 0.8 eV off."}}, "run_times": {"this_property": ["Our DFT code, r²SCAN single point (20 atoms, 36 k-points): 9 s on 4 vCPUs (Intel Xeon).", "Our DFT code, HSE06 single point with band energies (20 atoms, 24 k-points, bands at 3 k-points): 2.2 min on 16 vCPUs (Intel Xeon).", "Our DFT code, r²SCAN single point with band energies (20 atoms, 64 k-points, bands at 4 k-points): 31 s on 4 vCPUs (Intel Xeon).", "Our DFT code, r²SCAN DFPT Γ-point phonons, permittivity and Born charges with their ground state (20 atoms, 36 k-points, 144-point k-mesh for the field's response in a reduced basis): 7.5 min on 16 vCPUs (AMD EPYC).", "pydefect, finite-size charge corrections, 99 runs: 1 to 4 s each on 4 vCPUs, summing to 3.9 min.", "Its runs, timed or not, include those on the perfect crystal, and any on an element, but not those behind its hull of competing phases."]}}